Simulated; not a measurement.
{"formula": "SrPtIn4", "space_group": "Pmma", "property": "relaxed structure and formation energy", "method": {"name": "r²SCAN", "program": "dft", "known_error": "On alloys and other crystals with few anions or none in our tests, it missed measured formation enthalpies by 0.05 eV per atom and volumes by 1.5% on average. Its competing phases and elements may have used any of our builds. Put on one zero, their energies agreed within 0.13 meV per atom in nine of ten, but about one magnetic run in fifty ended in another state."}, "notes": ["A learned potential took the relaxation's first steps, and DFT finished it. No distortion of lower symmetry was looked for, except any that an order of spins or orbitals brings, so the crystal may be unstable against one.", "The values with spin–orbit coupling rest on a further run, with no atom moved. All the others leave it out.", "The hull is built from a list of measured and predicted phases of these elements, in the same method. Most of those were relaxed by a learned potential and then loosely by DFT, which in a few left the potential's cell as it was.", "In our tests the cohesive energies of 22 transition metals missed by 0.4 eV per atom on average, and a compound carries its elements' errors in proportion.", "The states at the Fermi level are averaged over about 0.1 eV.", "A label such as In1 counts that element's sites, in the structure's order.", "The formation energy is relative to fcc Sr (ferromagnetic in r²SCAN, unlike the real metal; the moments lower that metal by about 8 meV per Sr atom), fcc Pt and tetragonal In."], "values": {"formation_energy_eV_per_atom": -0.556, "energy_above_hull_meV_per_atom": 59, "cohesive_energy_eV_per_atom": 3.4, "band_gap_eV": 0.0, "states_at_fermi_level_per_eV_per_atom": 0.35, "unenhanced_sommerfeld_coefficient_mJ_per_K2_per_mol_of_atoms": 0.82, "density_g_per_cm3": 8.28, "volume_Å3_per_atom": 24.81, "magnetic_order": "none", "formation_energy_with_spin_orbit_eV_per_atom": -0.549, "band_gap_with_spin_orbit_eV": 0.0, "states_at_fermi_level_with_spin_orbit_per_eV_per_atom": 0.35, "dimensions_of_bonding": 3, "is_polar": false, "nearest_neighbours_Å": {"Pt–In": 2.65, "Sr–Pt": 3.18}, "neighbours": {"Sr": "1 Pt at 3.18 Å and 12 In at 3.44 to 3.78 Å", "Pt": "8 In (2 at 2.65, 4 at 2.86 and 2 at 3.03 Å) and 1 Sr at 3.18 Å", "In1": "2 Pt at 2.65 Å (180° apart), 8 In (4 at 3.12 and 4 at 3.31 Å) and 2 Sr at 3.78 Å", "In2": "2 Pt at 3.03 Å, 8 In (4 at 3.12, 2 at 3.28 and 2 at 3.30 Å) and 2 Sr at 3.44 Å [distorted cuboctahedron]", "In3": "2 Pt at 2.86 Å (102° apart), 6 In at 3.20 to 3.31 Å and 4 Sr (2 at 3.54 and 2 at 3.61 Å)"}, "lowest_mixture_of_other_formulas": [{"formula": "PtIn2", "space_group": "Fm-3m", "share_of_atoms": 0.5, "formation_energy_eV_per_atom": -0.608, "structure_is_from": "the Materials Project"}, {"formula": "SrIn2", "space_group": "P6_3/mmc", "share_of_atoms": 0.5, "formation_energy_eV_per_atom": -0.621, "structure_is_from": "the Materials Project"}], "energy_above_that_mixture_meV_per_atom": 58}, "structure": {"cell": {"a": 8.533, "b": 4.433, "c": 7.872}, "sites": [["Sr", "2e", 0.25, 0, 0.3958], ["Pt", "2e", 0.25, 0, 0.8002], ["In", "2a", 0, 0, 0], ["In", "2f", 0.25, 0.5, 0.0624], ["In", "4j", 0.0623, 0.5, 0.6951]], "relaxed_in": "r²SCAN", "before_relaxation": {"source": "a calculated one from the Alexandria database", "space_group": "Pmma", "cell": {"a": 8.617, "b": 4.467, "c": 7.914}, "sites": [["Sr", "2e", 0.25, 0, 0.394], ["Pt", "2e", 0.25, 0, 0.7974], ["In", "2a", 0, 0, 0], ["In", "2f", 0.25, 0.5, 0.0616], ["In", "4j", 0.0618, 0.5, 0.6922]]}}, "notes_on_the_results": {"notes": ["The crystal lies 59 meV per atom above another structure of this formula, one from the Materials Project in space group Cmcm. That structure has a formation energy of −0.616 eV per atom and 24.6 Å³ per atom, and is listed with 12 atoms in its primitive cell. On its own mesh of k-points, that structure's gap is zero in r²SCAN. The Materials Project or the COD lists a sample in that space group.", "No lower state came from starting with parallel or opposed spins."]}, "run_times": {"relaxation_and_ground_state": ["The learned potential PET-MAD, first guess at the structure, which DFT may not use (12 atoms): 11 s on 4 vCPUs (AMD EPYC).", "r²SCAN single point, 6 runs (12 atoms): from 15 s (108 k-points, light settings) to 36 s (108 k-points, spin-polarised, light settings) on 4 vCPUs (Intel Xeon), summing to 2.4 min.", "r²SCAN single point, 5 runs: from 9 s (24 atoms, 56 k-points, spin-polarised, light settings) to 22 s (12 atoms, 320 k-points) on 16 vCPUs, summing to 85 s.", "r²SCAN relaxation (12 atoms, 144 k-points, 6 steps): 15 s on 16 vCPUs (Intel Xeon).", "r²SCAN single point with band energies (12 atoms, 160 k-points, bands at 158 k-points): 15 s on 16 vCPUs (AMD EPYC).", "r²SCAN single point with density of states (12 atoms, 72 k-points, 576-point k-mesh for the density of states): 20 s on 16 vCPUs (Intel Xeon).", "r²SCAN+SOC single point with density of states (12 atoms, 72 k-points, 576-point k-mesh for the density of states): 39 s on 16 vCPUs (Intel Xeon).", "Together these used 57 vCPU-minutes."]}}